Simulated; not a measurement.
{"formula": "Sr8PdPtAu2", "space_group": "P2/m", "property": "relaxed structure and formation energy", "method": {"name": "r²SCAN", "program": "our DFT code", "known_error": "On alloys and other crystals with few anions or none in our tests, it missed measured formation enthalpies by 0.05 eV per atom and volumes by 1.5% on average. Its competing phases and elements may have used any of our builds. Put on one zero, their energies agreed within 0.13 meV per atom in nine of ten, but about one magnetic run in fifty ended in another state."}, "notes": ["A learned potential took the relaxation's first steps, and DFT finished it. No distortion of lower symmetry was looked for, except any that an order of spins or orbitals brings, so the crystal may be unstable against one.", "The values with spin–orbit coupling rest on a further run, with no atom moved. All the others leave it out. In our tests on six compounds, our DFT code and VASP differed by 0.01 eV per atom on average in the coupling's effect on the formation energy.", "The hull is built from a list of measured and predicted phases of these elements, in the same method. Most of those were relaxed by a learned potential and then loosely by DFT, which in a few left the potential's cell as it was.", "In our tests the cohesive energies of 22 transition metals missed by 0.4 eV per atom on average, and a compound carries its elements' errors in proportion.", "The states at the Fermi level are averaged over about 0.1 eV.", "A label such as Sr1 counts that element's sites, in the structure's order.", "Our list of phases has no other structure of this formula, so none was compared."], "values": {"formation_energy_eV_per_atom": -0.586, "energy_above_hull_meV_per_atom": 9, "cohesive_energy_eV_per_atom": 3.17, "band_gap_eV": 0.0, "states_at_fermi_level_per_eV_per_atom": 0.48, "unenhanced_sommerfeld_coefficient_mJ_per_K2_per_mol_of_atoms": 1.14, "density_g_per_cm3": 4.83, "volume_Å3_per_atom": 39.98, "magnetic_order": "none", "formation_energy_with_spin_orbit_eV_per_atom": -0.571, "band_gap_with_spin_orbit_eV": 0.0, "states_at_fermi_level_with_spin_orbit_per_eV_per_atom": 0.52, "dimensions_of_bonding": 3, "is_polar": false, "nearest_neighbours_Å": {"Sr–Pt": 3.01, "Sr–Pd": 3.04, "Sr–Au": 3.13}, "neighbours": {"Sr1": "1 Pd at 3.04 Å and 2 Au at 3.13 Å", "Sr2": "1 Pt at 3.01 Å and 2 Au at 3.13 Å", "Sr3": "1 Pt at 3.02 Å, 1 Pd at 3.06 Å and 1 Au at 3.15 Å", "Pd": "6 Sr (2 at 3.04 and 4 at 3.06 Å) [octahedron, angles 84 to 96°]", "Pt": "6 Sr (2 at 3.01 and 4 at 3.02 Å) [octahedron, angles 85 to 95°]", "Au": "6 Sr (4 at 3.13 and 2 at 3.15 Å) [octahedron]"}, "lowest_mixture_of_other_formulas": [{"formula": "Sr3Au2", "space_group": "R-3", "share_of_atoms": 0.417, "formation_energy_eV_per_atom": -0.693, "structure_is_from": "the Materials Project"}, {"formula": "Sr3Pt", "space_group": "P6_322", "share_of_atoms": 0.333, "formation_energy_eV_per_atom": -0.571, "structure_is_from": "OQMD"}, {"formula": "Sr7Pd3", "space_group": "Pnma", "share_of_atoms": 0.167, "formation_energy_eV_per_atom": -0.425, "structure_is_by_analogy": true}, {"formula": "Sr3Pd2", "space_group": "R-3", "share_of_atoms": 0.083, "formation_energy_eV_per_atom": -0.538, "structure_is_by_analogy": true}], "energy_above_that_mixture_meV_per_atom": 9}, "structure": {"cell": {"a": 7.204, "b": 9.005, "c": 7.395, "beta": 90.03}, "sites": [["Sr", "2m", 0.2644, 0, 0.6804], ["Sr", "2n", 0.2621, 0.5, 0.6835], ["Sr", "4o", 0.223, 0.2525, 0.171], ["Pd", "1a", 0, 0, 0], ["Pt", "1b", 0, 0.5, 0], ["Au", "2l", 0.5, 0.2511, 0.5]], "relaxed_in": "r²SCAN", "before_relaxation": {"source": "a calculated one from the Alexandria database", "space_group": "P2/m", "cell": {"a": 7.207, "b": 9.035, "c": 7.428, "beta": 90.02}, "sites": [["Sr", "2m", 0.257, 0, 0.6744], ["Sr", "2n", 0.255, 0.5, 0.6775], ["Sr", "4o", 0.2287, 0.2527, 0.165], ["Pd", "1a", 0, 0, 0], ["Pt", "1b", 0, 0.5, 0], ["Au", "2l", 0.5, 0.2508, 0.5]]}}, "notes_on_the_results": {"notes": ["The formation energy is relative to fcc Sr (ferromagnetic in r²SCAN, unlike the real metal; the moments lower that metal by about 8 meV per Sr atom), fcc Pd (ferromagnetic in r²SCAN, unlike the real metal; the moments lower that metal by about 10 meV per Pd atom), fcc Pt and fcc Au.", "No lower state came from starting with parallel spins."]}, "run_times": {"relaxation_and_ground_state": ["The learned potential PET-MAD, first guess at the structure, which DFT may not use (12 atoms): 14 s on 4 vCPUs (AMD EPYC).", "Our DFT code, r²SCAN single point, 2 runs (12 atoms): 19 s (72 k-points, light settings) and 38 s (24 k-points, spin-polarised) on 4 vCPUs (AMD EPYC).", "Our DFT code, r²SCAN single point, 2 runs (12 atoms, 72 k-points, spin-polarised, light settings): 14 to 17 s each on 16 vCPUs (AMD EPYC).", "Our DFT code, r²SCAN relaxation, 2 runs (12 atoms): 23 s (90 k-points, 5 steps) and 28 s (200 k-points, 3 steps) on 16 vCPUs (AMD EPYC).", "Our DFT code, r²SCAN single point with band energies (12 atoms, 96 k-points, bands at 174 k-points): 22 s on 16 vCPUs (AMD EPYC).", "Our DFT code, r²SCAN single point with density of states (12 atoms, 48 k-points, 384-point k-mesh for the density of states): 18 s on 16 vCPUs (AMD EPYC).", "Our DFT code, r²SCAN+SOC single point with density of states (12 atoms, 48 k-points, 384-point k-mesh for the density of states): 64 s on 16 vCPUs (AMD EPYC).", "Together these used 54 vCPU-minutes."]}}